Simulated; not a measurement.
{"formula": "Zn2PaNpO8", "space_group": "C2/m", "property": "electric field gradients and quadrupole couplings", "method": {"name": "r²SCAN", "program": "dft", "known_error": "In our tests on 74 crystals, 83 quadrupole couplings of various elements lay typically 10% from the measured ones, and within 25% four times in five, though small ones can be far off."}, "notes": ["The gradients are for atoms at rest. Vzz is the tensor's principal value of largest size. A coupling is the size of eQVzz/h, for the isotope's tabulated quadrupole moment Q (Stone, IAEA, INDC(NDS)-0833, 2021). A site's number counts its element's sites in the structure's order. The gradients are calculated with harder PAW data than usual, which can change the gradients at elements other than Np by about a tenth.", "Spin–orbit coupling is left out, which can move the gradients at and beside Pa and Np. In our tests it moved some heavy elements' by next to nothing, and Bi's in Bi₂Se₃ by over half.", "The remaining notes are on the crystal's structure and ground state.", "Few compounds of Pa have been made, so a missing competing phase is likelier than usual.", "Where empty 5f levels set the gap, that in r²SCAN can be far narrower than a hybrid functional's, and we haven't tested it against measurement.", "With spin–orbit coupling a gap in r²SCAN is usually too narrow, so it needn't be nearer the real one than the gap without."], "caution": "Some of these results are doubtful; see the notes after them.", "values": {"sites": {"Zn": {"Vzz_1e21_V_per_m2": -8.16, "asymmetry": 0.29, "isotope": "67Zn", "quadrupole_coupling_size_MHz": 24.1, "highest_NQR_line_MHz": 7.11}, "Pa": {"Vzz_1e21_V_per_m2": 68.7, "asymmetry": 0.28}, "Np": {"Vzz_1e21_V_per_m2": -116, "asymmetry": 0.6, "Vzz_axis": "along c"}, "O1": {"Vzz_1e21_V_per_m2": 3.78, "asymmetry": 0.09, "isotope": "17O", "quadrupole_coupling_size_MHz": 2.34, "highest_NQR_line_MHz": 0.701}, "O2": {"Vzz_1e21_V_per_m2": 2.17, "asymmetry": 0.95, "isotope": "17O", "quadrupole_coupling_size_MHz": 1.34, "highest_NQR_line_MHz": 0.357}, "O3": {"Vzz_1e21_V_per_m2": -4.89, "asymmetry": 0.88, "isotope": "17O", "quadrupole_coupling_size_MHz": 3.03, "highest_NQR_line_MHz": 0.817}}}, "structure": {"cell": {"a": 6.779, "b": 6.386, "c": 7.15, "beta": 92.11}, "sites": [["Zn", "4i", 0.4833, 0, 0.7799], ["Pa", "2a", 0, 0, 0], ["Np", "2c", 0, 0, 0.5], ["O", "4i", 0.2712, 0, 0.5155], ["O", "4i", 0.3016, 0, 0.0025], ["O", "8j", 0.0024, 0.2007, 0.263]], "relaxed_in": "r²SCAN", "starting_structure": "a calculated one from the Alexandria database"}, "ground_state": {"method": "r²SCAN", "program": "dft", "energy_above_hull_meV_per_atom": 62, "magnetic_order": "none"}, "notes_on_the_results": {"notes": ["Where the asymmetry is near 1, Vzz's sign and axis say little."]}, "run_times": {"this_property": ["r²SCAN single point with electric field gradients (12 atoms, 256 k-points, 800 eV cutoff): 2.4 min on 4 vCPUs (Intel Xeon)."]}}